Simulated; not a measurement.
{"formula": "Cs4UGe8O20", "space_group": "P2_1/c", "property": "orbital make-up of the electronic states", "method": {"name": "r²SCAN+U (U = 1 eV on uranium), with Löwdin's projections of the states", "program": "dft", "known_error": "We haven't tested it with a U on an f shell, and without a U another choice of orbitals often changes a share by 10 to 60% of itself, and typically moves a centre by 0.1 eV, or by 0.3 for an early metal's d and 0.7 for a metal's p."}, "notes": ["The DFT code projects the states on free atoms' orbitals, made orthogonal by Löwdin's method, and our own script averages over energy, so counts and shares are approximate.", "A shell's centre is the mean energy of the middle 80% of its filled states, over all its element's atoms, and its marks are the means around their 10% and 90% points. Its count includes its share of the bonds, so a formally empty shell has one too.", "What a shell has below the lowest energy that is counted, as in the 2s bands of N, O and F, is left out, so its count can be short.", "Energies are from the valence-band top, and states are counted down to −12 eV, or −17 for Cs 5p and Ge 4s. A shell may have gaps between its marks, so its centre is a mean and needn't be a level. Weight in a distant band can pull a mark far out, and the centre too.", "The U lowers the filled states of the shell that it acts on and raises the empty ones, so these figures depend on its size.", "In reality the 5f states of U are much changed by spin–orbit coupling and by correlation, which are left out, so their figures are only a rough guide.", "The shares of the highest filled and the lowest empty state are means over any states that are degenerate with them. Those within 0.3 eV can differ, since a flatter band nearby can outweigh that state.", "The empty d shell of Cs isn't projected on, so the other atoms' shares take in part of that weight.", "The d shell of U is wide enough to take in part of the neighbours' states, so its weight in the filled states can be too high.", "These states are calculated without spin–orbit coupling, which would split Cs 5p.", "The remaining notes are on the crystal's structure and ground state.", "The ground state's moments on uranium are the spins alone, without the orbital moments that spin–orbit coupling brings. The real moments on uranium, and their order, may be quite different, or they may vanish.", "In our tests on UO₂, CeO₂ and CeF₃, the gap in r²SCAN+U was about 1 to 3 eV too narrow (against the measured gaps in Chen and Kaltsoyannis, J. Phys. Chem. C 126, 11426, 2022; Lukens et al., Chemical Science, 2023; and Itoh et al., Journal of Luminescence, 2009).", "With spin–orbit coupling a gap in r²SCAN+U is usually too narrow, so it needn't be nearer the real one than the gap without.", "r²SCAN+U can choose the wrong magnetic order, or give one to a crystal that really has none."], "caution": "Some of these results are doubtful; see the notes after them.", "structure": {"cell": {"a": 7.483, "b": 12.467, "c": 14.342, "beta": 121.3}, "sites": [["Cs", "4e", 0.3079, 0.0581, 0.8223], ["Cs", "4e", 0.335, 0.0776, 0.3309], ["U", "2a", 0, 0, 0], ["Ge", "4e", 0.036, 0.608, 0.003], ["Ge", "4e", 0.2057, 0.7297, 0.4012], ["Ge", "4e", 0.2457, 0.7235, 0.6956], ["Ge", "4e", 0.3568, 0.2372, 0.0743], ["O", "4e", 0.0669, 0.6531, 0.8913], ["O", "4e", 0.1357, 0.6106, 0.4335], ["O", "4e", 0.1436, 0.1878, 0.478], ["O", "4e", 0.1297, 0.5991, 0.6527], ["O", "4e", 0.1467, 0.7041, 0.2656], ["O", "4e", 0.1661, 0.0056, 0.5873], ["O", "4e", 0.2583, 0.6994, 0.0984], ["O", "4e", 0.2979, 0.1051, 0.0817], ["O", "4e", 0.479, 0.7505, 0.981], ["O", "4e", 0.4841, 0.1996, 0.7035]], "relaxed_in": "r²SCAN+U (U = 1 eV on uranium)", "starting_structure": "a measured one from the Crystallography Open Database"}, "values": {"filled_shells": {"Cs 5p": {"electrons_per_atom": 6.0, "centre_eV": -8.69, "lower_mark_eV": -9.0, "upper_mark_eV": -8.1}, "U 6d": {"electrons_per_atom": 1.4, "centre_eV": -5.16, "lower_mark_eV": -8.0, "upper_mark_eV": -3.8}, "U 5f": {"electrons_per_atom": 2.7, "centre_eV": -1.11, "lower_mark_eV": -4.5, "upper_mark_eV": 0.0}, "Ge 4s": {"electrons_per_atom": 0.5, "centre_eV": -9.6, "lower_mark_eV": -10.8, "upper_mark_eV": -7.0}, "Ge 4p": {"electrons_per_atom": 1.0, "centre_eV": -6.46, "lower_mark_eV": -8.6, "upper_mark_eV": -4.4}, "O 2p": {"electrons_per_atom": 5.0, "centre_eV": -4.65, "lower_mark_eV": -8.2, "upper_mark_eV": -3.0}}, "shares_within_0.3_eV_of_the_valence_band_top_percent": {"U 5f": 92, "O 2p": 6, "the rest": 1}, "shares_within_0.3_eV_of_the_conduction_band_bottom_percent": {"Ge 4s": 19, "O 2p": 12, "U 5f": 7, "Ge 4p": 1, "the rest": 60}, "shares_of_the_highest_filled_state_percent": {"U 5f": 88, "O 2p": 10, "the rest": 1}, "shares_of_the_lowest_empty_state_percent": {"Ge 4s": 18, "O 2p": 11, "Ge 4p": 1, "the rest": 70}, "other_spins_edge_below_the_valence_band_top_eV": 2.38, "other_spins_edge_above_the_conduction_band_bottom_eV": 0.02, "top_and_bottom_have_opposite_spins": false}, "ground_state": {"method": "r²SCAN+U", "program": "dft", "energy_above_hull_meV_per_atom": 0, "magnetic_order": "ferromagnetic", "kind_of_order_is_decided_in_this_method": false}, "notes_on_the_results": {"notes": ["The highest energy at which Cs 5p holds most of the states is −8.36 eV, with no empty range between that and the next filled states.", "The rest of the states lies in shells that aren't named, such as most elements' outer s, or in no orbital, as between the atoms. At the conduction-band bottom it is so large that the named shells are a poor description. Most metals' empty p shells aren't projected on, so their neighbours' counts and shares take in part of that weight.", "The remaining notes are on the crystal's structure and ground state.", "The magnetic order is undecided, since the lowest states are too close to rank with confidence. The spins lie 7.5 Å or more apart and hardly couple, so they would be paramagnetic at all but the lowest temperatures.", "The electrons with a U may settle in several states, and this is the lowest that a search found in this cell.", "The ground state's band edges weren't searched for again with spin–orbit coupling, so its gap with that may be too wide."]}, "run_times": {"this_property": ["r²SCAN+U single point with density of states (66 atoms, 36 k-points, 200-point k-mesh for the density of states, spin-polarised): 25 min on 16 vCPUs (Intel Xeon)."]}}